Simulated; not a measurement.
{"formula": "TlAg2GaS4", "space_group": "I-4", "property": "spin–orbit splittings at the band edges", "method": {"name": "r²SCAN with spin–orbit coupling", "program": "dft", "known_error": "In our tests on 11 semiconductors with no atom heavier than tellurium, r²SCAN's split-off energies were typically 5% under the measured ones (in Carrier and Wei, arXiv:cond-mat/0403409), while its gaps are usually too narrow, and its spin splittings have had only one test against measurement (Sakano et al., arXiv:1205.3005)."}, "notes": ["The bands, and so the gap, were made self-consistent with spin–orbit coupling, with no atom moved.", "Coordinates of k are in the reciprocal axes of the conventional cell.", "The remaining notes are on the crystal's structure and ground state.", "r²SCAN puts Cu's and Ag's filled d levels too high, so such a compound's gap is typically 0.6 to 1.1 eV too narrow, and can close."], "caution": "Some of these results are doubtful; see the notes after them.", "structure": {"cell": {"a": 5.839, "c": 11.067}, "sites": [["Tl", "2a", 0, 0, 0], ["Ag", "2b", 0, 0, 0.5], ["Ag", "2c", 0, 0.5, 0.25], ["Ga", "2d", 0, 0.5, 0.75], ["S", "8g", 0.2284, 0.2683, 0.6345]], "relaxed_in": "r²SCAN", "starting_structure": "a calculated one, made by putting other elements into a structure from the Materials Project or the Crystallography Open Database and relaxing it with the learned potential PET-OMat"}, "values": {"r²SCAN_gap_without_the_coupling_eV": 0.52, "r²SCAN_gap_with_the_coupling_eV": 0.51, "valence_top_at": "near k = (0.04, 0, 0)", "conduction_bottom_at": "Γ", "valence_spin_splitting_meV": 16, "valence_spin_splitting_coefficient_α_eV_Å": 0.2, "conduction_spin_splitting_meV": 0, "conduction_spin_splitting_coefficient_α_eV_Å": 0.12}, "ground_state": {"method": "r²SCAN", "program": "dft", "energy_above_hull_meV_per_atom": 16, "magnetic_order": "none"}, "notes_on_the_results": {"notes": ["r²SCAN's gap with the coupling, 0.51 eV, is well under HSE06's with spin–orbit coupling, 1.18, which can make the spin splittings many times too large.", "Without the coupling, the valence edge at Γ has three levels within 135 meV. With it, the second pair of levels there lies 128 meV lower than the first, and the third 156 meV lower. The closest fit to one threefold level has a split-off energy of 48 meV. That doesn't count as a value, since unrelated levels can fit so small an energy by chance.", "Without the coupling, the conduction edge isn't a threefold level that lies clear of the other bands, so it gets no split-off energy.", "Spins at the valence edge: the band's two branches lie 16 meV apart. The edge lies 0.045 Å⁻¹ from Γ, where time reversal makes them meet, and 4.1 meV higher than the band there. Near Γ they part by 2αk, with a linear coefficient α of 0.20 eV Å across [0 0 1] and next to nothing along it. The spins turn the opposite way to k as k goes round the point, in Dresselhaus's pattern. Their component along any one axis makes up at most 50% of their squared length, with each direction of k weighted by its splitting squared. Rashba's pattern makes up 0% of the spins' squared length, with the same weights.", "Spins at the conduction edge: the band's two branches lie within 1 meV of each other. Near Γ they part by 2αk, with a linear coefficient α of 0.12 eV Å across [0 0 1] and next to nothing along it. The spins turn the opposite way to k as k goes round the point, in Dresselhaus's pattern. Their component along any one axis makes up at most 50% of their squared length, with each direction of k weighted by its splitting squared. Rashba's pattern makes up 0% of the spins' squared length, with the same weights."]}, "run_times": {"this_property": ["r²SCAN+SOC single point with band energies (8 atoms, 75 k-points, with a search for the band edges over many further k-points): 34 s on 16 vCPUs (Intel Xeon)."]}}